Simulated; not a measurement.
{"formula": "Tl2Co3RuF12", "space_group": "C2/m", "property": "relaxed structure and formation energy", "method": {"name": "r²SCAN+U (U = 2.3 eV on Co)", "program": "our DFT code", "known_error": "On oxides and halides with a U in our tests, it missed measured formation enthalpies by 0.03 eV per atom and volumes by 1% on average. Its competing phases and elements may have used any of our builds. Put on one zero, their energies agreed within 0.13 meV per atom in nine of ten, but about one magnetic run in fifty ended in another state."}, "notes": ["A learned potential took the relaxation's first steps, and DFT finished it. No distortion of lower symmetry was looked for, except any that an order of spins or orbitals brings, so the crystal may be unstable against one.", "The values with spin–orbit coupling rest on a further run, with no atom moved and the spins started along c. All the others leave it out. In our tests on six compounds, our DFT code and VASP differed by 0.01 eV per atom on average in the coupling's effect on the formation energy.", "The hull is built from a list of measured and predicted phases of these elements, in the same method. Most of those were relaxed by a learned potential and then loosely by DFT, which in a few left the potential's cell as it was.", "The energies of the metals with a U, and of O₂, F₂ and Cl₂, each have a shift that is fitted to measured formation enthalpies.", "In our tests on fluorides of Cr and Co, the method favoured the metal's higher valence by about 0.2 eV per metal atom, which bears on the energy above the hull.", "A label such as Co1 counts that element's sites, in the structure's order.", "The formation energy is relative to hcp Tl, Co's fitted energy, hcp Ru and F₂'s fitted energy.", "Our list of phases has no other structure of this formula, so none was compared.", "The magnetic orders were compared without spin–orbit coupling, which is strong on Ru, and can change which is lowest.", "r²SCAN+U can choose the wrong magnetic order, or give one to a crystal that really has none."], "caution": "Some of these results are doubtful; see the notes after them.", "structure": {"cell": {"a": 12.768, "b": 7.414, "c": 7.53, "beta": 124.67}, "sites": [["Tl", "4i", 0.3601, 0, 0.7203], ["Co", "2a", 0, 0, 0], ["Co", "4e", 0.25, 0.25, 0], ["Ru", "2c", 0, 0, 0.5], ["F", "4i", 0.069, 0, 0.3274], ["F", "4i", 0.3173, 0, 0.0356], ["F", "8j", 0.1209, 0.1873, 0.6678], ["F", "8j", 0.1253, 0.195, 0.0704]], "relaxed_in": "r²SCAN+U (U = 2.3 eV on Co)", "before_relaxation": {"source": "a calculated one from the Alexandria database", "space_group": "R-3m", "cell": {"a": 7.368, "c": 18.872}, "sites": [["Tl", "6c", 0, 0, 0.4028], ["Co", "9d", 0.5, 0, 0.5], ["Ru", "3a", 0, 0, 0], ["F", "18h", 0.1278, 0.8722, 0.9427], ["F", "18h", 0.135, 0.865, 0.1907]]}}, "values": {"formation_energy_eV_per_atom": -2.172, "energy_above_hull_meV_per_atom": 51, "band_gap_eV": 0.62, "gap_is_direct": true, "least_direct_gap_eV": 0.62, "density_g_per_cm3": 5.18, "volume_Å3_per_atom": 16.29, "magnetic_order": "ferrimagnetic", "kind_of_order_is_decided_in_this_method": false, "net_moment_μB_per_formula_unit": 1.0, "formation_energy_with_spin_orbit_eV_per_atom": -2.15, "band_gap_with_spin_orbit_eV": 0.59, "dimensions_of_bonding": 3, "is_polar": false, "nearest_neighbours_Å": {"Ru–F": 1.92, "Co–F": 1.99, "Tl–F": 2.7}, "neighbours": {"Tl": "6 F (2 at 2.70, 1 at 2.72 and 3 at 3.17 Å) [1 more F at 3.43 Å]", "Co1 and Co2": "6 F at 1.99 to 2.12 Å [CoF₆ octahedron, angles 83 to 97°]", "Ru": "6 F (4 at 1.92 and 2 at 1.94 Å) [RuF₆ octahedron, angles 87 to 93°]", "F1 and F3": "1 Ru at 1.92 to 1.94 Å, 1 Co at 2.09 to 2.12 Å (Ru–F–Co 137 to 138°) and 1 Tl at 3.17 Å", "F2 and F4": "2 Co at 1.99 to 2.00 Å (136° apart) and 1 Tl at 2.70 to 2.72 Å"}, "shortest_distances_of_other_pairs_Å": {"Tl–Co": 3.64, "Tl–Tl": 3.66, "Co–Co": 3.69, "Co–Ru": 3.76, "Tl–Ru": 3.9}, "lowest_mixture_of_other_formulas": [{"formula": "CoF2", "space_group": "P4_2/mnm", "share_of_atoms": 0.5, "formation_energy_eV_per_atom": -2.363, "structure_is_from": "the Materials Project"}, {"formula": "Tl2RuF6", "space_group": "P-3m1", "share_of_atoms": 0.5, "formation_energy_eV_per_atom": -2.083, "structure_is_from": "OQMD"}], "energy_above_that_mixture_meV_per_atom": 51}, "notes_on_the_results": {"notes": ["The crystal's relaxation moved far from the starting structure.", "The crystal's relaxation began in space group R-3m with 18 atoms in the primitive cell, and didn't keep that symmetry.", "Through its 6 F, Tl shares faces with 2 Co and 1 Ru, and corners with 3 Co. Through its 6 F, Co1 shares corners with 6 Tl, 4 Co (Co–F–Co 136°) and 2 Ru. Through its 6 F, Co2 shares faces with 2 Tl, and corners with 4 Co (Co–F–Co 136°) and 2 Ru. Through its 6 F, Ru shares faces with 2 Tl, and corners with 6 Co.", "The magnetic order is undecided, since the lowest states are too close to rank with confidence.", "The gap depends on the order: in r²SCAN+U and on the same k-points, another state, with opposed spins and no net moment, has a gap that is 0.14 eV wider.", "Occupations of the d shells' natural orbitals, out of 1 for each spin, with U = 2.3 eV on Co: Co2, majority 1.00 × 3, 0.99 × 2 and minority 1.00, 0.99, 0.11, 0.07, 0.03; Co1, majority 1.00 × 3, 0.99 × 2 and minority 0.99, 0.98, 0.11, 0.07, 0.03.", "The electrons with a U may settle in several states, and this is the lowest that a search found in this cell.", "The band gap is direct, at the zone-boundary point k = (0, 0, 0.5). Both edges of the gap belong to the majority spin. Here k is in the reciprocal axes of the conventional cell.", "The crystal has moments on Ru, which has no U, and in our tests on such compounds the gap in r²SCAN+U was typically a third of HSE06's."]}, "run_times": {"relaxation_and_ground_state": ["The learned potential PET-OMat, first guess at the structure, which DFT may not use (18 atoms): 11 s on 4 vCPUs (AMD EPYC).", "Our DFT code, r²SCAN+U single point, 10 runs (18 atoms): from 7 s (4×4×4 k-mesh, light settings) to 46 s (3×3×3 k-mesh, spin-polarised) on 4 vCPUs, summing to 3.7 min.", "Our DFT code, r²SCAN+U single point, 12 runs (spin-polarised): from 7 s (18 atoms, 4×4×4 k-mesh, light settings) to 37 s (36 atoms, 32 k-points, light settings) on 16 vCPUs, summing to 3.6 min.", "Our DFT code, r²SCAN+U search for the lowest filling of the orbitals, 3 runs (18 atoms, 2×2×2 k-mesh, spin-polarised, light settings): 65 s to 11 min each on 4 vCPUs, summing to 13 min.", "Our DFT code, r²SCAN+U relaxation, 13 runs (spin-polarised): from 8 s (18 atoms, 5×5×5 k-mesh, 2 steps) to 4.4 min (36 atoms, 36 k-points, 12 steps) on 16 vCPUs, summing to 11 min.", "Our DFT code, r²SCAN+U single point with band energies, 3 runs (18 atoms, spin-polarised): from 20 s (48 k-points, bands at 16 k-points) to 50 s (200 k-points, bands at 114 k-points) on 16 vCPUs (Intel Xeon), summing to 1.9 min.", "Our DFT code, r²SCAN+U+SOC single point with band energies (18 atoms, 48 k-points, bands at 16 k-points): 78 s on 16 vCPUs (Intel Xeon).", "Together these used 5.7 vCPU-hours."]}}